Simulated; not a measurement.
{"formula": "Hg3SnTe2Cl6", "space_group": "C2/m", "property": "refractive index and optical absorption", "method": {"name": "r²SCAN+rVV10 by independent particles, moved to HSE06's gap, without excitons, local fields, phonons or spin–orbit coupling", "program": "dft", "known_error": "In our tests on 54 crystals with direct gaps over 1.2 eV, it missed the refractive index measured below the gap by 3% on average, while Abbe numbers were about a quarter too high, and absorption near the edge was often only half the measured."}, "notes": ["If p, d or f levels of Hg and Te form a band edge, spin–orbit coupling mixes them, which can shrink the spread between polarisations.", "The onsets share the error of HSE06's gap. In our tests on 150 semiconductors to which it gave 1 to 4 eV, HSE06 missed the measured gap by 0.3 eV on average, and was up to about 1 eV too narrow in ionic ones.", "The remaining notes are on the crystal's structure and ground state.", "The gap of a halide in r²SCAN+rVV10 is typically 25 to 35% too narrow, by our tests."], "caution": "Some of these results are doubtful; see the notes after them.", "structure": {"cell": {"a": 16.414, "b": 7.616, "c": 6.308, "beta": 117.09}, "sites": [["Hg", "2a", 0, 0, 0], ["Hg", "4e", 0.25, 0.25, 0], ["Sn", "2d", 0, 0.5, 0.5], ["Te", "4i", 0.1857, 0, 0.1879], ["Cl", "4i", 0.4079, 0, 0.0651], ["Cl", "8j", 0.0956, 0.2677, 0.4629]], "relaxed_in": "r²SCAN+rVV10", "starting_structure": "a calculated one from the Alexandria database"}, "values": {"refractive_index_at_long_wavelengths": 2.35, "electronic_permittivity": 5.5, "refractive_index_at_589_nm": 2.55, "refractive_index_at_589_nm_by_polarisation": {"perpendicular to the ab plane": 2.27, "along b": 2.52, "along a": 2.83}, "birefringence_at_long_wavelengths": 0.422, "birefringence_at_589_nm": 0.566, "abbe_number": 7.6, "onset_of_direct_absorption_at_1_per_μm_eV": 2.98, "onset_above_band_gap_eV": 0.31, "onset_of_direct_absorption_at_10_per_μm_eV": 3.29, "direct_absorption_at_589_nm_per_μm": 0, "efficiency_of_an_ideal_solar_cell_0.5_μm_thick_by_direct_absorption_percent": 4.2}, "ground_state": {"method": "r²SCAN+rVV10", "program": "dft", "energy_above_hull_meV_per_atom": 0, "magnetic_order": "none"}, "notes_on_the_results": {"notes": ["Every transition is moved up by 0.52 eV, which makes the least direct gap 2.92 eV, as in HSE06. The band gap in HSE06 is 2.66 eV, and without phonons nothing is absorbed between the two.", "The transition across r²SCAN+rVV10's least direct gap, at Γ, is allowed: its Kane energy 2|p|²/m is 1.56 eV, as a mean over polarisations.", "Some polarisation reaches 1 per μm at 2.92 eV, and at 3.21 eV all of them do, a spread of 0.29 eV. The first polarisation lies at 5° from c and the last at 12° from a, 80° apart.", "Up to 10 eV, the mean ε₂, smoothed by 0.1 eV, has peaks of 9.7 at 4.0 eV and 4.8 at 7.0 eV.", "Sunlight (AM1.5G) offers 4.4 mA/cm² above the band gap of 2.66 eV, of which a film 500 nm thick on a mirror, with no reflection at its front, absorbs 1.9 by direct transitions. With only the radiative loss of a perfect absorber with that gap, a film's efficiency would be 4.2%.", "Spin–orbit coupling, which is left out, narrows the least direct gap by 0.09 eV, and may move the onsets by as much."]}, "run_times": {"this_property": ["HSE06 single point with band energies (12 atoms, 30 k-points, bands at 8 k-points): 38 s on 16 vCPUs (Intel Xeon).", "r²SCAN+rVV10 single point with independent-particle optics (12 atoms, 48 k-points, 137 bands, k·p interpolation between the k-points): 2.1 min on 4 vCPUs (Intel Xeon).", "r²SCAN+rVV10 single point with independent-particle optics (12 atoms, 48 k-points, 1 k-point for the optics, 23 empty bands): 64 s on 4 vCPUs (Intel Xeon).", "Together these used 23 vCPU-minutes."]}}